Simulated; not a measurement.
{"subject": "a clean grain boundary", "material": "Al (fcc)", "boundary": "Σ9 (111)/(-1-15)[1-10] asymmetric tilt boundary", "method": "Plane-wave PAW DFT in our DFT code, at 0 K, without vibrations or spin–orbit coupling. The cell is a periodic bicrystal of 36 atoms, with two equivalent boundaries about 14 Å apart. r²SCAN relaxed its atoms (to 0.01 eV/Å, from a shaken start in place of the program's test for saddles) and its third vector, with the other two held at r²SCAN's bulk lattice. The boundary's energy is the bicrystal's excess over the perfect crystal, on the same k-points in the plane. The work of separation is the energy to part one boundary into two faces in the same repeat, so it has no plastic work and no larger reconstruction. The faces are as the cut leaves them, and may keep part of the boundary. r²SCAN relaxed the faces on a coarser mesh, and their energy is on the bicrystal's. The values in PBEsol and RPBE are single points on r²SCAN's structures, scaled evenly to each method's own bulk volume. The bicrystal's mesh has 216 k-points, a Gaussian smearing of 0.15 eV is extrapolated to none, and the smooth cutoff's middle is 450 eV in r²SCAN, 450 eV in PBEsol and 450 eV in RPBE. The search for lower electronic states was on for these energies.", "search": "Potentials only proposed the structures. 1,095 trials, many with annealing, varied the grains' slide and the boundary's number of atoms, in repeats of up to 3 coincidence cells. Most ran on the learned potential NEP89, and the learned potential PET-MAD ranked the best. The first two searches, which were independent, ended on the same energy. r²SCAN relaxed 5 candidates, and this is the lowest that ended soundly, or the simplest within 0.003 J/m² plus 0.7% of it. The cut is the weakest that the potential found among 14 flat and wavy ones, with the two weakest compared in r²SCAN.", "lab_check": "This sort missed its lab check, of clean boundaries in metals. The median of three of our higher-energy boundaries stood for a polycrystal. The energies were measured hot, and ours are at 0 K. Works of separation are unchecked.", "our_tests": "These are of samples from all our crystals. Of 62 boundaries searched again, about three times as long and from other seeds, 4 fell by 3 to 5% in energy and no other by over 1%. In 30, grains 1.7 times as thick changed the energy by 1.3% on average (at most 6.5%), and the excess volume by 0.03 Å (10% of its mean). Relaxing 13 again, with no symmetry and the program's own tolerances and test for saddles, left 12 within 0.5%, while one grain of the other transformed. On six, VASP's r²SCAN was within 3% of our DFT code's in the work of separation, and in the energy within 4%, or 0.003 J/m² for a twin of 0.02.", "geometry": {"disorientation_deg": 38.9, "lower_grain's_directions": {"x": "[1-10]", "y": "[11-2]"}, "r²SCAN_lattice_constants_A": [3.995, 3.995, 3.995], "in_series": ["the misorientation of the (114) twin, on other planes through [1-10], at 35.3° (the plane's inclination to (114))"]}, "boundary_energy_J_m2": {"r²SCAN": 0.54, "PBEsol": 0.444, "RPBE": 0.394}, "work_of_separation_J_m2": {"r²SCAN": 1.52, "PBEsol": 1.66, "RPBE": 1.25}, "agreement": "The methods agree on the sign of the boundary's energy, and span 27% of r²SCAN's value. The methods agree on the sign of the work of separation, and span 27% of r²SCAN's value.", "r²SCAN_form": {"about": "A bond joins atoms within 3.41 Å. An atom is disturbed if its nearest shells, of twelve or more atoms, lie, as a root mean square, over a tenth of the shortest bond from their places in either grain. A hole's radius is the distance from its middle to the nearest nucleus. Counts are for one boundary.", "excess_volume_A3_per_A2": 0.3, "repeat_in_coincidence_cells": 1, "repeat's_area_A2": 20.7, "the_boundary's_plane_is": "no mirror or glide plane", "disturbed_atoms_per_nm2": 28.9, "net_bonds_missing_per_nm2": 19.3, "bonds_cut_in_separation_per_nm2": 28.9, "shortest_distances_A": {"bicrystal": {"Al–Al": 2.69}, "bulk": {"Al–Al": 2.82}}, "roomiest_hole's_radius_A": {"bicrystal": 2.13, "bulk": 2.0}}, "r²SCAN_sites": {"about": "The 9 most disturbed of the boundary's unlike sites, and then the bulk's.", "columns": ["element", "height_over_the_boundary_A", "in_each_repeat", "bonds", "shortest_bond_A", "mean_bond_A", "voronoi_volume_A3"], "rows": [["Al", -1.19, 1, 11, 2.72, 2.8, 16.1], ["Al", 0.96, 1, 10, 2.69, 2.74, 16.0], ["Al", 1.39, 1, 11, 2.75, 2.85, 17.1], ["Al", -1.17, 1, 11, 2.69, 2.81, 16.4], ["Al", -0.77, 1, 11, 2.8, 2.9, 18.1], ["Al", 2.18, 1, 10, 2.71, 2.82, 17.4], ["Al", -3.36, 1, 12, 2.73, 2.86, 16.4], ["Al", 3.12, 1, 12, 2.73, 2.82, 15.8], ["Al", -3.41, 1, 12, 2.76, 2.83, 16.0], ["Al", "bulk", null, 12, 2.82, 2.82, 15.9]]}, "r²SCAN_other_forms": [{"repeat_in_coincidence_cells": 1, "boundary_energy_J_m2": 0.574, "excess_volume_A3_per_A2": 0.36}, {"repeat_in_coincidence_cells": 1, "boundary_energy_J_m2": 0.577, "excess_volume_A3_per_A2": 0.33}], "r²SCAN_structure": {"about": "The relaxed bicrystal, in Cartesian Å. One boundary lies at z = 14.14, and the other at about 0.", "cell": [[2.825, 0.0, 0.0], [1.412, 7.339, 0.0], [0.0, 2.314, 28.276]], "atoms": ["Al 3.53 6.89 1.17", "Al 0.71 1.98 1.57", "Al 2.12 4.50 1.59", "Al 2.12 6.15 3.76", "Al 2.12 1.20 3.81", "Al 0.71 3.66 3.85", "Al 3.53 5.31 6.10", "Al 2.12 7.74 6.12", "Al 2.12 2.85 6.13", "Al 2.12 4.49 8.41", "Al 3.53 6.93 8.42", "Al 0.71 2.03 8.44", "Al 0.71 3.67 10.69", "Al 2.12 6.14 10.73", "Al 2.12 1.19 10.78", "Al 2.12 2.84 12.95", "Al 3.53 5.36 12.97", "Al 2.12 7.79 13.37", "Al 0.71 3.71 15.10", "Al 3.53 6.46 15.53", "Al 2.12 1.75 16.32", "Al 2.12 4.60 17.25", "Al 2.12 7.26 17.92", "Al 0.71 2.63 18.67", "Al 3.53 5.38 19.52", "Al 3.53 8.09 20.24", "Al 2.12 3.45 21.00", "Al 2.12 6.20 21.81", "Al 2.12 8.90 22.57", "Al 0.71 4.28 23.29", "Al 3.53 7.02 24.14", "Al 2.12 2.40 24.89", "Al 2.12 5.06 25.56", "Al 2.12 7.90 26.49", "Al 0.71 3.20 27.28", "Al 3.53 5.94 27.72"]}, "run_times": ["search for the boundary's low forms, on the learned potential NEP89 (in LAMMPS) and the learned potential PET-MAD, 2 runs: 286 to 422 s each on 16 vCPUs (AMD EPYC, Intel Xeon).", "r²SCAN relaxation of the bulk, in our DFT code (1 atoms): 8 s on 16 vCPUs (AMD EPYC).", "r²SCAN relaxation of one form of the boundary, with single points of it and of the perfect crystal, in our DFT code, 5 runs (36 to 43 atoms): 86 to 156 s each on 16 vCPUs (AMD EPYC, Intel Xeon).", "r²SCAN single points of the bicrystal and the perfect crystal, in our DFT code, 3 runs (18 atoms): 236 to 280 s each on 16 vCPUs (AMD EPYC, Intel Xeon).", "search for the weakest cut, on the learned potential PET-MAD (36 atoms): 36 s on 16 vCPUs (AMD EPYC).", "r²SCAN relaxation and single point of the cleaved cell, in our DFT code, 2 runs (36 atoms): 98 to 160 s each on 16 vCPUs (Intel Xeon).", "PBEsol relaxation of the bulk, in our DFT code (1 atoms): 8 s on 16 vCPUs (AMD EPYC).", "PBEsol single points of the bicrystal and the perfect crystal, in our DFT code (18 atoms): 188 s on 16 vCPUs (AMD EPYC).", "PBEsol single point of the cleaved cell, in our DFT code (36 atoms): 49 s on 16 vCPUs (AMD EPYC).", "RPBE relaxation of the bulk, in our DFT code (1 atoms): 9 s on 16 vCPUs (AMD EPYC).", "RPBE single points of the bicrystal and the perfect crystal, in our DFT code (18 atoms): 192 s on 16 vCPUs (AMD EPYC).", "RPBE single point of the cleaved cell, in our DFT code (36 atoms): 56 s on 16 vCPUs (AMD EPYC)."]}